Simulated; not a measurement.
{"material": "amorphous Mg₀.₆La₀.₄O₁.₂ on monolayer MoSe₂", "family": "amorphous insulators on monolayer channels", "design": {"channel": "MoSe2", "host": "Mg", "guest": "La", "share": 0.4, "nitrogen": 0}, "what": "band alignment of amorphous Mg₀.₆La₀.₄O₁.₂ and monolayer MoSe₂, as the mean of 16 stacks", "method": "A stack is periodic, with one perfect trigonal prismatic sheet of 12 formula units between the two faces of a film of the insulator. The film was melted and quenched alone by the learned potential PET-MAD, with every mass set to 25 u, and four hydrogens on each face, which extra anions balance (two H₂O in an oxide). Restraints kept it within 21 Å, the anions apart, and each hydrogen on an anion near its face. That potential, with D3's dispersion, laid the sheet on the film and set the stack's height. Then r²SCAN+rVV10 relaxed its atoms for up to about eight steps at Γ, and r²SCAN at one other k-point lined up the sheet and the film's middle by the potentials at their atoms. The insulator's edges are medians over 6 cells of the glass alone, which PET-MAD quenched and r²SCAN relaxed. They are from PBE0 with 1/ε∞ of exact exchange, in one snapshot of PET-MAD's zero-point and 300 K vibrations. The sheet is cut from the 2H crystal, as r²SCAN+rVV10 relaxes that. Its edges are the free sheet's in HSE06, each moved as spin–orbit coupling moves r²SCAN's. The code is our DFT code, but for the crystal, the spin–orbit shifts and the glass's ε∞, which are VASP's. The optical permittivity is from r²SCAN in VASP.", "check_against_measurements": {"summary": "This method failed its check, against 20 barriers for holes by photoemission on MoS₂ and WS₂ of one or more layers. A change of insulator was 1.31 eV off (root mean square), where 0.5 was allowed and predicting no change gives 1.28. The values were 1.0 eV off, and the worst, one each of TiO₂ and ZnO, 2.5 eV. Three changes of channel on silica were 0.95 eV off, against 0.57. Six conduction edges by internal photoemission were from 0.4 eV too low to 1.4 eV too high. These figures are from before hydrogen was tethered to the anions in the melt. The channel's gap, which the barrier for electrons subtracts, is unchecked, as are the density, the permittivity and the bonds.", "properties": {}}, "caveats": ["The barriers rest on the dipoles of the film's faces, which the potential and the assumed amount of hydrogen set, and the standard errors leave that out. The potential feels no long-range field, and nothing keeps a film unpolarised. So a stack's barriers are for the film's middle, between faces whose own can differ by 2 eV. An insulator that is grown on a sheet may meet it quite differently, and its screening of the sheet's gap isn't included.", "A stack has a gap if r²SCAN gives it over 0.3 eV at its one k-point. The others are averaged in, and the mean is unsound if they are the majority.", "By our own rule, a cell is partly crystallised if its cations' strongest Bragg peak is over half a perfect crystal's. Glassy ones have 0.15 to 0.4 of it, and some lie between.", "The hybrid's gaps of these glasses can miss those of real films by about 2 eV either way. Silica's is 9.9 eV against a measured 8.9 (Afanas'ev and Stesmans, 2000).", "The quick quench leaves defects in some films, such as molecules of water, or silicon with under four anions."], "percent_of_stacks_with_a_gap": 100.0, "channel_gap_ev": 1.799, "values": {"electron_barrier_ev": 3.105, "hole_barrier_ev": 0.489, "insulator_gap_ev": 5.393, "density_g_cm3": 4.62, "optical_permittivity": 3.54}, "standard_errors_of_sampling": {"electron_barrier_ev": 0.073, "hole_barrier_ev": 0.091, "insulator_gap_ev": 0.059, "density_g_cm3": 0.038, "optical_permittivity": 0.022}, "standard_deviation_between_stacks_ev": 0.259, "with_the_glass_edges_from": {"r2scan": {"electron_barrier_ev": 2.49, "hole_barrier_ev": -0.686}, "hse06": {"electron_barrier_ev": 2.707, "hole_barrier_ev": 0.041}, "dielectric_dependent_pbe0_at_rest": {"electron_barrier_ev": 3.133, "hole_barrier_ev": 0.635}}, "partly_crystallised_but_counted_with_the_rest": {"stacks": "0 of 16", "cells_of_the_glass": "0 of 6"}, "estimate_for_four_sheets": {"how": "No such stack was calculated. Four free sheets' edges are placed by the potentials at their outermost sheet's atoms, in the monolayer's line-up. They are from a 6×6 k-mesh, which can widen the gap by about 0.1 eV.", "electron_barrier_ev": 3.144, "hole_barrier_ev": 0.71, "channel_gap_ev": 1.539}, "definitions": "The barrier for holes is the channel's valence edge less the insulator's, and that for electrons is the insulator's conduction edge less the channel's. By our own rule, the glass's valence edge passes over one filled level for every 20 anions, which in oxides usually puts it 0.2 to 0.7 eV under the highest, and with nitrogen can put it further. Its conduction edge passes over up to as many empty levels that are spread over fewer than ten atoms.", "run_times": ["r²SCAN and HSE06 on the channel in our DFT code, 2 runs (3 to 12 atoms): 10 to 58 s each on 16 vCPUs (AMD EPYC).", "melt, quench and vibrations of the glass with PET-MAD, 6 runs (110 atoms): 2,169 to 2,348 s each on 4 vCPUs (AMD EPYC).", "r²SCAN relaxation of the glass in our DFT code, 6 runs (110 atoms): 108 to 551 s each on 16 vCPUs (AMD EPYC).", "levels of the glass in our DFT code, once with HSE06 and twice with dielectric-dependent PBE0, 6 runs (110 atoms): 311 to 497 s each on 16 vCPUs (AMD EPYC).", "melt and quench of the film with PET-MAD, 16 runs (144 atoms): 2,261 to 2,611 s each on 4 vCPUs (AMD EPYC).", "relaxation of the sheet on the film with PET-MAD and D3, 16 runs (180 atoms): 464 to 1,614 s each on 4 vCPUs (AMD EPYC).", "r²SCAN+rVV10 relaxation of the stack in our DFT code, 16 runs (180 atoms): 114 to 231 s each on 16 vCPUs (AMD EPYC)."]}